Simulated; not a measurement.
{"formula": "NdCu9Al2", "space_group": "I4_1/amd", "property": "plasma frequency and Fermi velocity", "method": {"name": "r²SCAN", "program": "Our DFT code and BoltzTraP2 26.3.1", "known_error": "In our tests on 28 metals, its plasma frequencies missed the measured ones by 13% in the median and were mostly too high, most of all in the magnets Fe and FeSn, at 1.7 and 2.6 times the measured."}, "notes": ["BoltzTraP2 interpolated the bands from 2905 irreducible k-points. The sums over the Fermi surface are at 300 K, without spin–orbit coupling. The plasma frequency is Drude's, unscreened. All electrons are taken to have one mean free path λ, which isn't calculated. Correlations that make electrons heavier are left out.", "The remaining notes are on the crystal's structure and ground state.", "Nd is calculated as trivalent, with its 4f electrons held in the core, so their moment and levels are left out. Its PAW file is pslibrary's, regenerated with an added f projector that was set by agreement with VASP."], "structure": {"origin_choice": 2, "cell": {"a": 10.058, "c": 6.582}, "sites": [["Nd", "4a", 0, 0.75, 0.125], ["Cu", "4b", 0, 0.25, 0.375], ["Cu", "32i", 0.1234, 0.0414, 0.1834], ["Al", "8d", 0, 0, 0.5]], "relaxed_in": "r²SCAN", "starting_structure": "a calculated one from the Materials Project"}, "values": {"plasma_frequency_eV": 4.29, "rms_fermi_velocity_1e5_m_per_s": 4.36, "resistivity_times_mean_free_path_1e-16_ohm_m2": 12.9, "lowest_plasma_frequency_eV": 4.27, "highest_plasma_frequency_eV": 4.31, "resistivity_times_mean_free_path_along_best_axis_1e-16_ohm_m2": 12.5, "resistivity_times_mean_free_path_along_worst_axis_1e-16_ohm_m2": 13.1}, "ground_state": {"method": "r²SCAN", "program": "our DFT code", "energy_above_hull_meV_per_atom": 17, "magnetic_order_without_4f_moments": "none"}, "notes_on_the_results": {"notes": ["The plasma frequency is 4.31 eV in the ab plane and 4.27 along c, with a root mean square of 4.29. On their own k-mesh, these sums have 0.52 states per eV and atom at the Fermi level.", "The resistivity times λ is 13.1 × 10⁻¹⁶ Ω m² in the ab plane and 12.5 along c, with a harmonic mean of 12.9."]}, "run_times": {"this_property": ["Our DFT code, r²SCAN single point with band energies, 21 runs (24 atoms, 160 k-points): from 11 s (bands at 36 k-points) to 91 s (bands at 363 k-points) on 16 vCPUs (AMD EPYC), summing to 23 min.", "BoltzTraP2, band interpolation and Boltzmann transport, 6 runs (24 atoms, 12 bands): from 4 s (36 irreducible k-points) to 69 s (2,905 irreducible k-points) on 4 vCPUs, summing to 1.7 min.", "Together these used 6.3 vCPU-hours."]}}